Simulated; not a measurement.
{"formula": "Sc2Mg3Al2", "space_group": "Cmmm", "property": "optical response and colour of a metal", "method": {"name": "r²SCAN", "program": "dft", "known_error": "In our tests on 21 metals, its reflectance near 633 nm missed the measured one by 4 percentage points in the median, but by 19 to 28 in copper, TiN and AuAl₂, and in an earlier test by 38 in VN."}, "notes": ["The spectrum is that of independent particles, without local fields or spin–orbit coupling. The free electrons' damping isn't calculated, but taken as 0.1 eV. The transitions between bands are smeared by 0.1 eV, and their lifetimes, which would smooth peaks and dips, are left out.", "A reflectance is a flat surface's at normal incidence, and the colour is that of its mirror reflection in daylight. They and ε are means over polarisations. The film is free-standing and has that mean ε, and the sunlight is AM1.5G. The sphere is far smaller than the wavelength, and a value for a range is a mean over photon energy.", "The lowest plasmon is taken as the first energy at which ε₁ rises through zero with an ε₂ under 2, or under 5 if that zero is sharp. The strongest peak of energy loss can lie far higher. Over 8 eV ε₁ often grazes zero, so the plasmon can be many eV wide, and another zero could have counted. Its energy hasn't been tested against measurement."], "values": {"unscreened_plasma_energy_of_free_electrons_eV": 3.32, "least_unscreened_plasma_energy_over_polarisations_eV": 2.59, "polarisation_of_plasmon_and_onset": "along c", "lowest_plasmon_eV": 13.27, "interband_onset_eV": null, "reflectance_percent": {"450 nm": 66, "550 nm": 67, "633 nm": 69, "650 nm": 68}, "permittivity_at_633_nm": {"ε1": -12, "ε2": 22}, "interband_ε2": {"0.5 eV": 56, "0.75 eV": 60, "1 eV": 60, "1.25 eV": 60, "1.5 eV": 34, "2 eV": 21, "3 eV": 8.0, "5 eV": 6.9}, "plasmonic_quality_−ε1/ε2_at_633_nm": 0.56, "colour_CIELAB": {"L*": 86, "a*": 0, "b*": 2, "C*": 2}, "sunlight_absorbed_by_an_opaque_piece_percent": 32, "daylight_through_a_10_nm_film_percent": 23, "width_of_hyperbolic_range_eV": 0.0, "absorption_of_a_small_sphere_in_water_um2_per_um3": {"400 to 700 nm": 18, "700 to 1350 nm": 3.2}, "mean_interband_ε2_from_800_to_2500_nm": 56}, "structure": {"cell": {"a": 4.352, "b": 20.795, "c": 3.264}, "sites": [["Sc", "4i", 0, 0.1643, 0], ["Mg", "2a", 0, 0, 0], ["Mg", "4j", 0, 0.4217, 0.5], ["Al", "4j", 0, 0.2846, 0.5]], "relaxed_in": "r²SCAN", "starting_structure": "a calculated one from the Alexandria database"}, "ground_state": {"method": "r²SCAN", "program": "dft", "energy_above_hull_meV_per_atom": 27, "magnetic_order": "none"}, "notes_on_the_results": {"notes": ["The free electrons' plasma energy is 3.32 eV (3.3 along a, 2.6 along b and 3.9 along c). The plasmon is given for light polarised along c, where the crystal conducts best. That polarisation's ε₁ first rises through zero at 0.64 eV, but with an ε₂ of 49 that is too damped to count as a plasmon. The lowest zero that is sharp, or has little loss, is the plasmon at 13.27 eV.", "Up to 8 eV, the mean ε₂ of the transitions between bands has a local peak of 65 at 0.9 eV. For light polarised along c, the ε₂ of the transitions between bands is already over 1 at 0.3 eV, the lowest energy that is looked at, so no onset is given. A clear window, in which it stays under 1 just above the plasmon, is looked for only where the plasmon lies under 5 eV.", "At 633 nm, depending on the polarisation, it reflects 69% along a, 64% along b and 73% along c, a contrast of 9 points.", "The absorption of a small sphere of it in water has no strong, clear peak between 0.5 and 5 eV, but rises to 80 μm² per μm³ by 5 eV. The sphere's plasmon needs ε₁ near −3.5 and a small ε₂.", "From 0.3 eV, the lowest energy that is looked at, to 0.64 eV, ε₁ is negative for one polarisation and positive for another, and that is the widest of several such stretches. But to count as hyperbolic it has to be larger in size than ε₂ in both, and no such range is 0.05 eV wide. Within that stretch it comes nearest at 0.38 eV, where ε is −18 + 84i along a, 32 + 52i along b and −52 + 88i along c."]}, "run_times": {"this_property": ["r²SCAN single point with independent-particle optics (7 atoms, 520 k-points, 260-point k-mesh for the optics, 84 bands, k·p interpolation between the k-points): 60 s on 4 vCPUs (AMD EPYC)."]}}